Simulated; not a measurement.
{"formula": "BiCuPdS3", "space_group": "P2_12_12_1", "property": "electric field gradients and quadrupole couplings", "method": {"name": "r²SCAN", "program": "dft", "known_error": "In our tests on 74 crystals, 83 quadrupole couplings of various elements lay typically 10% from the measured ones, and within 25% four times in five, though small ones can be far off."}, "notes": ["The gradients are for atoms at rest. Vzz is the tensor's principal value of largest size. A coupling is the size of eQVzz/h, for the isotope's tabulated quadrupole moment Q (Stone, IAEA, INDC(NDS)-0833, 2021, and for Bi arXiv:2503.19488). A site's number counts its element's sites in the structure's order. The gradients are calculated with harder PAW data than usual, which can change the gradients at elements other than Bi by about a tenth.", "Spin–orbit coupling is left out, which can move the gradients at and beside Bi. In our tests it moved some heavy elements' by next to nothing, and Bi's in Bi₂Se₃ by over half.", "The remaining notes are on the crystal's structure and ground state.", "r²SCAN puts Cu's and Ag's filled d levels too high, so such a compound's gap is typically 0.6 to 1.1 eV too narrow, and can close."], "caution": "Some of these results are doubtful; see the notes after them.", "structure": {"cell": {"a": 4.981, "b": 7.69, "c": 12.779}, "sites": [["Bi", "4a", 0.0724, 0.1201, 0.128], ["Cu", "4a", 0.0239, 0.1192, 0.4371], ["Pd", "4a", 0.0046, 0.6311, 0.7507], ["S", "4a", 0.2279, 0.6342, 0.9148], ["S", "4a", 0.2292, 0.1261, 0.9114], ["S", "4a", 0.2433, 0.3801, 0.7039]], "relaxed_in": "r²SCAN", "starting_structure": "a calculated one from the Open Quantum Materials Database"}, "values": {"sites": {"Bi": {"Vzz_1e21_V_per_m2": -35.5, "asymmetry": 0.53, "Vzz_axis": "at 54° to its shortest bond (to S)", "isotope": "209Bi", "quadrupole_coupling_size_MHz": 362, "highest_NQR_line_MHz": 58.9}, "Cu": {"Vzz_1e21_V_per_m2": 1.99, "asymmetry": 0.35, "isotope": "63Cu", "quadrupole_coupling_size_MHz": 10.6, "highest_NQR_line_MHz": 5.39}, "Pd": {"Vzz_1e21_V_per_m2": null}, "S1": {"Vzz_1e21_V_per_m2": -7.19, "asymmetry": 0.45, "isotope": "33S", "quadrupole_coupling_size_MHz": 12.1, "highest_NQR_line_MHz": 6.23}, "S2": {"Vzz_1e21_V_per_m2": -7.58, "asymmetry": 0.12, "isotope": "33S", "quadrupole_coupling_size_MHz": 12.7, "highest_NQR_line_MHz": 6.38}, "S3": {"Vzz_1e21_V_per_m2": -4.11, "asymmetry": 0.83, "isotope": "33S", "quadrupole_coupling_size_MHz": 6.89, "highest_NQR_line_MHz": 3.82}}}, "ground_state": {"method": "r²SCAN", "program": "dft", "energy_above_hull_meV_per_atom": 0, "magnetic_order": "none"}, "notes_on_the_results": {"notes": ["In 10²¹ V/m², Vzz comes out as +3.29 (asymmetry 0.33) at Pd. That isn't given as a value, since it's what is left of large parts that cancel, on which our codes have disagreed.", "By Löwdin's projections, Bi's p orbital along the axis of Vzz holds 0.86 electrons, and the two across it 0.73 each on average. These counts move charge from anions to cations, so they compare only between sites with like neighbours, and to about 0.03 electron. In our tests an imbalance of under 0.2 electron followed the gradient poorly.", "Where the asymmetry is near 1, Vzz's sign and axis say little.", "The remaining notes are on the crystal's structure and ground state.", "The ground state's band edges weren't searched for again with spin–orbit coupling, so its gap with that may be too wide."]}, "run_times": {"this_property": ["r²SCAN single point with electric field gradients (24 atoms, 96 k-points, 800 eV cutoff): 56 s on 16 vCPUs (AMD EPYC).", "r²SCAN single point (24 atoms, 96 k-points): 34 s on 16 vCPUs (AMD EPYC).", "Together these used 24 vCPU-minutes."]}}